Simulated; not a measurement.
{"formula": "FeTiO3", "space_group": "R-3", "property": "the elastic constants, and the bulk, shear and Young's moduli", "method": {"name": "small strains, starting from the crystal as relaxed in revTPSS", "program": "VASP 6.6.1", "run_in": "revTPSS", "as_run": ["VASP strained the relaxed crystal, in revTPSS."], "in_general": "The cell is strained slightly along each independent direction, its atoms are relaxed, and the elastic constants are read from the stresses, in the ground state's own method and magnetic order. The moduli are Hill's means for a dense polycrystal at 0 K. They say how a perfect crystal gives at first, and nothing of when it yields or breaks. Our DFT code, VASP or ABINIT gives the forces and stresses, and our own scripts fit the constants to them. Outside our DFT code they also relax the atoms, and they correct VASP's stress for its cutoff.", "caveats": ["The ground state's runs didn't search the filling of the open d or f shell, so a state of lower energy, perhaps with a gap, may have been missed."]}, "notes": ["VASP strained the relaxed crystal, in revTPSS."], "caution": "Some of these results are doubtful; see the notes after them.", "values": {"bulk_modulus_in_GPa": null, "shear_modulus_in_GPa": null, "Young's_modulus_in_GPa": null}, "structure": {"cell": {"a": 5.08, "c": 13.83}, "sites": [["Fe", "6c", 0, 0, 0.1495], ["Ti", "6c", 0, 0, 0.3499], ["O", "18f", 0.0146, 0.3628, 0.9199]], "relaxed_in": "revTPSS", "starting_structure": "a measured one from the Crystallography Open Database"}, "notes_on_the_results": {"notes": ["Stiffness: no reliable result. A strained cell lies 1.0 meV per atom higher than it would if its stress were linear in the strain, so the stresses give no reliable elastic constants. That can happen where a strain lets an open shell's orbitals or spins settle into another state, or where the crystal is near an instability.", "A linear fit to the stresses all the same gives, in GPa, C₁₁ = 311, C₁₂ = 154, C₁₃ = 154, C₃₃ = 216, C₄₄ = 40.4, C₁₄ = −4.3, C₁₅ = 6.6 (atoms relaxed under strains of about 2%, x along a and y in the plane of a and b). Hill's mean of those gives a bulk modulus of 192 GPa and a shear modulus of 53.9 GPa. These numbers may be far off, and don't count as results."]}, "run_times": {"this_calculation": ["The learned potential PET-OMat, finite-difference Hessian to precondition DFT's relaxation, 5 runs (10 atoms): 8 to 10 s each on 4 vCPUs (Intel Xeon), summing to 46 s.", "VASP, revTPSS relaxation in a fixed cell for the elastic constants, 5 runs (10 atoms, 12×12×12 k-mesh, spin-polarised): from 2.7 h (6 steps) to 4.8 h (7 steps) on 32 vCPUs, summing to 18 h.", "VASP, revTPSS relaxation in a fixed cell for the elastic constants, with its SCF unconverged, 3 runs (10 atoms, 12×12×12 k-mesh, spin-polarised): 3.9 to 4.1 h each on 32 vCPUs (Intel Xeon), summing to 12 h.", "VASP, check of an input that wasn't run for the elastic constants, unfinished, 2 runs: 1 to 2 s each on 32 vCPUs.", "VASP, revTPSS single point for the elastic constants (10 atoms, 12×12×12 k-mesh, spin-polarised): 7.9 h on 16 vCPUs (AMD EPYC).", "Together these used 1080 vCPU-hours."]}}